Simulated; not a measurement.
{"formula": "C7H9N3O", "space_group": "P2_1/c", "property": "spin–orbit splittings at the band edges", "method": {"name": "r²SCAN with spin–orbit coupling", "program": "dft", "known_error": "In our tests on 11 semiconductors with no atom heavier than tellurium, r²SCAN's split-off energies were typically 5% under the measured ones (in Carrier and Wei, arXiv:cond-mat/0403409), while its gaps are usually too narrow, and its spin splittings have had only one test against measurement (Sakano et al., arXiv:1205.3005)."}, "notes": ["The bands, and so the gap, were made self-consistent with spin–orbit coupling, with no atom moved.", "The crystal has an inversion, which with time reversal keeps every level twofold, so no band's spins are split.", "Coordinates of k are in the reciprocal axes of the conventional cell.", "The remaining notes are on the crystal's structure and ground state.", "In a crystal of molecules, the gap in r²SCAN+rVV10 was typically 35 to 45% narrower than by G₀W₀ in our tests."], "caution": "The crystal's structure or ground state is in some doubt; see the notes after the results.", "values": {"r²SCAN_gap_without_the_coupling_eV": 3.0, "r²SCAN_gap_with_the_coupling_eV": 3.0, "valence_top_at": "near k = (0.48, 0.4, −0.17)", "conduction_bottom_at": "Γ", "valence_spin_splitting_meV": 0, "valence_spin_splitting_coefficient_α_eV_Å": 0, "conduction_spin_splitting_meV": 0, "conduction_spin_splitting_coefficient_α_eV_Å": 0}, "structure": {"cell": {"a": 5.051, "b": 14.101, "c": 10.047, "beta": 105.04}, "sites": [["C", "4e", 0.0112, 0.0476, 0.1905], ["C", "4e", 0.0293, 0.6926, 0.4614], ["C", "4e", 0.0751, 0.2228, 0.5055], ["C", "4e", 0.1204, 0.1357, 0.1469], ["C", "4e", 0.3361, 0.191, 0.5804], ["C", "4e", 0.3822, 0.1665, 0.2189], ["C", "4e", 0.4895, 0.2508, 0.1867], ["H", "4e", 0.0448, 0.678, 0.0758], ["H", "4e", 0.2342, 0.6724, 0.5189], ["H", "4e", 0.2521, 0.1288, 0.8715], ["H", "4e", 0.3091, 0.541, 0.4883], ["H", "4e", 0.3234, 0.069, 0.4687], ["H", "4e", 0.3373, 0.061, 0.7572], ["H", "4e", 0.3063, 0.7267, 0.7578], ["H", "4e", 0.3786, 0.5834, 0.8972], ["H", "4e", 0.5016, 0.1225, 0.3013], ["O", "4e", 0.1119, 0.0096, 0.3046], ["N", "4e", 0.2087, 0.509, 0.3984], ["N", "4e", 0.3518, 0.0675, 0.8601], ["N", "4e", 0.4302, 0.1052, 0.5532]], "relaxed_in": "r²SCAN+rVV10", "starting_structure": "a measured one from the Crystallography Open Database"}, "ground_state": {"method": "r²SCAN+rVV10", "program": "dft", "energy_above_hull_meV_per_atom": 180, "magnetic_order": "none"}, "notes_on_the_results": {"notes": ["Without the coupling, neither edge is a threefold level that lies clear of the other bands, so no split-off energy is given.", "The remaining notes are on the crystal's structure and ground state.", "Its volume ends 6% smaller and its cell's a ends 7% shorter than in the measured structure from which it began. The calculation leaves out thermal and zero-point expansion."]}, "run_times": {"this_property": ["r²SCAN single point, 2 runs (80 atoms): 11 s (16 k-points) and 11 s (60 k-points) on 16 vCPUs.", "r²SCAN single point with band energies, 3 runs (80 atoms, 16 k-points): from 19 s (bands at 57 k-points) to 22 s (bands at 19 k-points) on 16 vCPUs, summing to 61 s.", "r²SCAN+SOC single point with band energies (80 atoms, 16 k-points, with a search for the band edges over many further k-points): 18 s on 16 vCPUs (AMD EPYC).", "Together these used 27 vCPU-minutes."]}}